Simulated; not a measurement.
{"formula": "Ge3Sb2O9", "space_group": "P6_3/m", "property": "point defect", "of": {"defect": "interstitial Ge"}, "method": {"name": "r²SCAN+rVV10 supercell at one k-point, searched from several starting structures in PBEsol, corrected for its size, and set against HSE06's band edges", "program": "VASP 6.6.1, with our DFT code for the band edges and the permittivity, and pydefect 0.10.1 for the correction"}, "notes": ["Charges from +4 to 0 were calculated, in a supercell of 84 atoms whose images lie 9.5 Å apart. There, at one mean-value k-point, away from Γ, VASP relaxed 15 defect structures with PBEsol, and then, with r²SCAN+rVV10, the best at each charge that the defect held. A relaxation stops, often at its first step in the second functional, once it is predicted to gain under 4 meV more in the first or 8 meV in the second, and that gain is counted. One that runs out of steps may have up to 50 meV left. The size correction (after Kumagai and Oba) uses a static permittivity of 6.8 to 9.0 by axis.", "Each charge's spin was chosen at a k-point that splits degenerate levels, and in PBEsol unless another came close there, so a higher one may be the true one. Only its likeliest places were calculated, so a lower one may have been missed. Only the nearest neighbours are listed, so longer bonds may be left out.", "The remaining notes are on the crystal's structure and ground state.", "The gap in r²SCAN+rVV10 is typically 20 to 30% too narrow, by our tests."], "caution": "Some of these results are doubtful; see the notes after them.", "structure": {"cell": {"a": 7.061, "c": 9.54}, "sites": [["Ge", "6h", 0.0815, 0.29, 0.25], ["Sb", "4f", "1/3", "2/3", 0.5184], ["O", "6h", 0.2649, 0.1917, 0.25], ["O", "12i", 0.0976, 0.433, 0.0985]], "relaxed_in": "r²SCAN+rVV10", "starting_structure": "a measured one from the Crystallography Open Database"}, "values": {"stable_charges": null, "transition_levels": null, "formation_energy_with_fermi_level_at_valence_band_top_eV": null, "formation_energy_with_fermi_level_in_mid_gap_eV": null}, "ground_state": {"method": "r²SCAN+rVV10", "program": "our DFT code", "energy_above_hull_meV_per_atom": 54, "magnetic_order": "none"}, "notes_on_the_results": {"notes": ["The band edges are HSE06's, by our DFT code, 4.5 eV apart. Aligned by the mean electrostatic potential, HSE06's valence-band top lies 0.50 eV below r²SCAN+rVV10's, and its conduction-band bottom 0.37 eV above r²SCAN+rVV10's, whose gap is 3.60 eV with the supercell's settings. These values leave out spin–orbit coupling, which narrows the ground state's gap by 0.02 eV. Unless it is said below, a deep level stays put while those edges move, so its depth changes by that edge's shift.", "The defect's levels aren't settled, since at a charge of +4 the whole cell rearranged. Started from the same rearrangement, the perfect supercell gains nothing that matters in PBEsol, so the rearrangement is the defect's own, and reaches too far for this cell.", "The study goes on without counting those runs of the defect, so none of the numbers below is settled. That leaves no calculated state at a charge of +4, though one there may be stable. It may lie far lower, so any formation energy below may be far too high, and any charge beyond those that were calculated is a guess. As the Fermi level rises through the gap, the defect's charge goes from +2 to 0. (+2/0) lies 2.65 eV above the valence-band top and 1.82 eV below the conduction-band bottom. It takes more than one electron at once (negative U), and there the charge +1 lies 0.18 eV higher.", "At a charge of +2, it has 3 O at 1.99 Å, and one O atom has moved 1.0 Å towards it. At a charge of 0, it has 6 O at 2.39 to 2.76 Å and 1 Ge at 2.86 Å.", "Formation energy, not settled: 2.73 eV with the Fermi level in mid-gap (−1.74 eV at the valence-band top and 3.57 eV at the conduction-band bottom), under the conditions of growth that favour the defect most, with a chemical potential, counted from the element at 0 K, of −0.88 eV for Ge, in equilibrium with elemental Sb, solid GeO₂ from the Materials Project and solid Sb₂O₃ from the Materials Project. Under the conditions that favour it least, it costs 0.47 eV more. Where the energy is below zero, the defect would form until it had moved the Fermi level. These energies put the crystal 54 meV per atom above its competing phases of other formulas, so it is taken as level with them, which narrows the chemical potentials' range or fixes them.", "At a charge of 0 the defect can capture a hole from the valence-band top, which frees 2.48 eV. Its luminescence isn't settled, since its levels aren't, so these numbers are only for information. The atoms then move, by 4.1 amu^½ Å in mass-weighted distance, and give 0.98 eV to phonons, so the emission peaks at 1.50 eV. Of that relaxation, 0.30 eV is the correction for the cell's size, mostly for the ions' polarisation beyond it. The motion and its forces are only those within the cell. By the forces that set off that motion, the phonons' mean energy is 54 meV, and so the Huang–Rhys factor is 18. That makes the band 0.54 eV wide at half its height in the cold, and 0.61 eV at 300 K. The two states' parabolas cross 0.58 eV up, which is the classical barrier to capture without light. Any error in HSE06's gap passes into these energies. This capture is at the level (+1/0), 2.48 eV above the valence-band top and 2.00 eV below the conduction-band bottom. That isn't among the levels above, since the state at a charge of +1 misses being stable by 0.18 eV where it comes nearest. In that state, with one unpaired electron and 49% of the atoms' spin on one Ge, it has 6 O at 2.29 to 2.73 Å.", "At a charge of +4, +2 and 0 at least one starting structure didn't settle, or rearranged the whole cell, and is left out. No run was made at a negative charge, since the search stops where PBEsol shows no level of the defect's own for more electrons, so such a state isn't ruled out.", "These further numbers aren't settled. A state at a charge of +4 isn't counted, since the whole cell rearranged. If it is counted, then by r²SCAN+rVV10's own states, at +4, +2, +1 and 0, (+4/+2) lies 0.38 eV above the valence-band top."], "on_the_method": {"known_error": "This sort of defect wasn't checked systematically, but donors' levels deeper than 0.1 eV were 0.4 eV from measured ones on average, and anion vacancies' 0.6 eV; formation energies were 0.5 eV off for Schottky and Frenkel pairs, nearly all in halides, and a like calculation of neutral oxygen vacancies was 0.8 eV off."}}, "run_times": {"this_property": ["Our DFT code, r²SCAN single point (28 atoms, 48 k-points): 13 s on 4 vCPUs (AMD EPYC).", "Our DFT code, r²SCAN single point (28 atoms, 108 k-points): 10 s on 16 vCPUs (AMD EPYC).", "Our DFT code, r²SCAN single point with band energies, 3 runs (28 atoms, 48 k-points): from 8 s (bands at 14 k-points) to 14 s (bands at 39 k-points) on 16 vCPUs (AMD EPYC), summing to 31 s.", "Our DFT code, HSE06 single point with band energies (28 atoms, 18 k-points, bands at 1 k-point): 85 s on 16 vCPUs (Intel Xeon).", "Our DFT code, r²SCAN single point with band energies (28 atoms, 48 k-points, bands at 4 k-points): 11 s on 4 vCPUs (AMD EPYC).", "Our DFT code, r²SCAN DFPT Γ-point phonons, permittivity and Born charges with their ground state (28 atoms, 48 k-points, further k-points of its own for the field's response): 7 s on one H100 GPU.", "pydefect, finite-size charge corrections, 18 runs: 2 to 3 s each on 4 vCPUs, summing to 39 s.", "Its runs, timed or not, include those on the perfect crystal, and any on an element, but not those behind its hull of competing phases."]}}